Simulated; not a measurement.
{"formula": "RhGeSe4", "space_group": "C2/m", "property": "optical response and colour of a metal", "method": {"name": "r²SCAN+rVV10", "program": "dft", "known_error": "In our tests on 21 metals, its reflectance near 633 nm missed the measured one by 4 percentage points in the median, but by 19 to 28 in copper, TiN and AuAl₂, and in an earlier test by 38 in VN."}, "notes": ["The spectrum is that of independent particles, without local fields or spin–orbit coupling. The free electrons' damping isn't calculated, but taken as 0.1 eV. The transitions between bands are smeared by 0.1 eV, and their lifetimes, which would smooth peaks and dips, are left out.", "A reflectance is a flat surface's at normal incidence, and the colour is that of its mirror reflection in daylight. They and ε are means over polarisations. The film is free-standing and has that mean ε, and the sunlight is AM1.5G. The sphere is far smaller than the wavelength, and a value for a range is a mean over photon energy.", "Local fields would change ε most for light polarised perpendicular to its layers.", "The lowest plasmon is taken as the first energy at which ε₁ rises through zero with an ε₂ under 2, or under 5 if that zero is sharp. The strongest peak of energy loss can lie far higher. Over 8 eV ε₁ often grazes zero, so the plasmon can be many eV wide, and another zero could have counted. Its energy hasn't been tested against measurement."], "structure": {"cell": {"a": 12.133, "b": 3.695, "c": 6.366, "beta": 120.25}, "sites": [["Rh", "2a", 0, 0, 0], ["Ge", "2d", 0, 0.5, 0.5], ["Se", "4i", 0.1321, 0, 0.447], ["Se", "4i", 0.3749, 0, 0.041]], "relaxed_in": "r²SCAN+rVV10", "starting_structure": "a calculated one from the Alexandria database"}, "values": {"unscreened_plasma_energy_of_free_electrons_eV": 3.03, "least_unscreened_plasma_energy_over_polarisations_eV": 1.88, "polarisation_of_plasmon_and_onset": "in the direction in which the crystal conducts best", "lowest_plasmon_eV": 20.64, "interband_onset_eV": null, "reflectance_percent": {"450 nm": 49, "550 nm": 48, "633 nm": 48, "650 nm": 48}, "permittivity_at_633_nm": {"ε1": 10, "ε2": 18}, "interband_ε2": {"0.5 eV": 31, "0.75 eV": 17, "1 eV": 11, "1.25 eV": 12, "1.5 eV": 13, "2 eV": 18, "3 eV": 18, "5 eV": 7.9}, "colour_CIELAB": {"L*": 75, "a*": 0, "b*": -1, "C*": 1}, "sunlight_absorbed_by_an_opaque_piece_percent": 53, "daylight_through_a_10_nm_film_percent": 24, "width_of_hyperbolic_range_eV": 0.0, "absorption_of_a_small_sphere_in_water_um2_per_um3": {"400 to 700 nm": 12, "700 to 1350 nm": 5.0}, "mean_interband_ε2_from_800_to_2500_nm": 15}, "ground_state": {"method": "r²SCAN+rVV10", "program": "dft", "energy_above_hull_meV_per_atom": 42, "magnetic_order": "none"}, "notes_on_the_results": {"notes": ["The free electrons' plasma energy is 3.03 eV (3.6 along b, 3.3 along a and 1.9 perpendicular to the ab plane). The plasmon is given for light polarised in the direction in which the crystal conducts best. That polarisation's ε₁ first rises through zero at 1.06 eV, but with an ε₂ of 13 that is too damped to count as a plasmon. The lowest zero that is sharp, or has little loss, is the plasmon at 20.64 eV.", "Up to 8 eV, the mean ε₂ of the transitions between bands has a local peak of 19 at 2.4 eV. For light polarised in the direction in which the crystal conducts best, the ε₂ of the transitions between bands is already over 1 at 0.3 eV, the lowest energy that is looked at, so no onset is given. A clear window, in which it stays under 1 just above the plasmon, is looked for only where the plasmon lies under 5 eV.", "At 633 nm, depending on the polarisation, the reflectance runs from 44 to 53%, a contrast of 9 points.", "The absorption of a small sphere of it in water has no strong, clear peak between 0.5 and 5 eV, but rises to 60 μm² per μm³ by 5 eV. The sphere's plasmon needs ε₁ near −3.5 and a small ε₂.", "From 3.58 eV to 6.24 eV, ε₁ is negative for one polarisation and positive for another, and that is the widest of several such stretches. But to count as hyperbolic it has to be larger in size than ε₂ in both, and no such range is 0.05 eV wide. Within that stretch it comes nearest at 5.61 eV, where ε is −2.6 + 8.0i at 21° from a and 2.2 + 7.1i at 51° from c."]}, "run_times": {"this_property": ["r²SCAN+rVV10 single point with independent-particle optics (6 atoms, 560 k-points, 89 bands, k·p interpolation between the k-points): 31 s on 16 vCPUs (AMD EPYC)."]}}